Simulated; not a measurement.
{"formula": "Fe5Zn", "space_group": "Cmmm", "property": "magnetic moments under pressure", "method": {"name": "r²SCAN, from cells of slightly less and more volume with the shape and atoms relaxed, at 0 K", "program": "dft", "known_error": "In our tests of r²SCAN on three strongly magnetic metals, the net moment's fall with pressure was within 12% of the measured one in two of them, but three times too small in YFe₂, and in 29 crystals whose d ln m/d ln V was 1 or more, another meta-GGA found no magnetic order in half, and typically differed by a factor of two in the rest."}, "notes": ["The remaining notes are on the crystal's structure and ground state.", "r²SCAN puts the magnetic metals Cr, Fe and Co too low in energy beside many of their compounds, so one that has been made can seem unstable, most of all where that element is among its competing phases.", "r²SCAN can give a metal moments that are too large, or that the real one lacks, and can choose the wrong order."], "structure": {"cell": {"a": 3.01, "b": 11.913, "c": 4.014}, "sites": [["Fe", "2a", 0, 0, 0], ["Fe", "4i", 0, 0.3341, 0], ["Fe", "4j", 0, 0.1694, 0.5], ["Zn", "2c", 0.5, 0, 0.5]], "relaxed_in": "r²SCAN", "starting_structure": "a calculated one from the Alexandria database"}, "values": {"log_moment_slope_with_log_volume": 0.59, "hydrostatic_bulk_modulus_GPa": 159}, "ground_state": {"method": "r²SCAN", "program": "dft", "energy_above_hull_meV_per_atom": 22, "magnetic_order": "ferromagnetic"}, "notes_on_the_results": {"notes": ["With 2% less and more volume (steps of 0.02 in ln V), and the shape and atoms relaxed, in the same magnetic order, the pressure changes by +3.33 and −3.03 GPa, which is a bulk modulus of 159 GPa. Each 1% of volume changes a by 0.38%, b by 0.32% and c by 0.30%.", "The integral of the spin density's size, which is 2.48 μB per atom, changes by −1.18% when squeezed and by +1.17% when stretched, so d ln m/d ln V is 0.59. The net moment changes by −0.132 and +0.133 μB per formula unit."]}, "run_times": {"this_property": ["r²SCAN relaxation in a fixed cell, 8 runs (6 atoms, 1,296 k-points, spin-polarised): from 13 s (2 steps) to 31 s (3 steps) on 16 vCPUs (Intel Xeon), summing to 2.6 min."]}}